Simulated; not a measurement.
{"formula": "PuBr2Cl3", "space_group": "Cm", "property": "magnetic ordering temperature, exchange couplings and magnons", "method": {"name": "r²SCAN+rVV10 fit to collinear orders' energies, with a classical Monte Carlo", "program": "The DFT code and UppASD 6.0.2", "known_error": "Our tests had too few crystals with such spins to give its error."}, "notes": ["These values belong to the calculated collinear order, which may well not be the real one, and another order would have others.", "The couplings are from the energies of collinear orders, with the relaxed crystal held. 14 runs were made, in cells of up to 24 atoms. The k-meshes have 24 to 48 points.", "The Curie–Weiss temperature is much rougher than an ordering temperature, and can have the wrong sign where couplings compete.", "With the same couplings, quantum spins S would have mean-field and Curie–Weiss temperatures (S + 1)/S times as large as these classical ones.", "The remaining notes are on the crystal's structure and ground state.", "A partly filled 5f shell has several states in r²SCAN, and a calculation can end in one that is up to 0.1 eV per atom above the lowest, with another gap and another ranking of the magnetic orders. An order of the 5f electrons can distort a crystal far more here than it really does: in our tests it strained a cubic one by 3.5%.", "r²SCAN puts the filled 5f levels of plutonium too high and the empty ones too low, so the real gap may be much wider than r²SCAN's, as it was by 1.5 to 2 eV in our tests of three dioxides.", "r²SCAN+rVV10 can choose the wrong magnetic order, or give one to a crystal that really has none."], "caution": "Some of these results are doubtful; see the notes after them.", "values": {"curie_temperature_K": null}, "structure": {"cell": {"a": 11.719, "b": 5.331, "c": 8.279, "beta": 134.8}, "sites": [["Pu", "2a", 0, 0, 0], ["Br", "2a", 0.0899, 0, 0.7855], ["Br", "2a", 0.3045, 0, 0.3858], ["Cl", "2a", 0.5048, 0, 0.0033], ["Cl", "2a", 0.7167, 0, 0.6307], ["Cl", "2a", 0.9214, 0, 0.2079]], "relaxed_in": "r²SCAN+rVV10", "starting_structure": "a calculated one from the Alexandria database"}, "ground_state": {"method": "r²SCAN+rVV10", "program": "dft", "energy_above_hull_meV_per_atom": 173, "magnetic_order": "ferromagnetic", "kind_of_order_is_decided_in_this_method": false}, "notes_on_the_results": {"notes": ["Because of the f moments of Pu, none of the figures below is given as a value.", "They are fitted to E = −Σ J e·e over pairs of unit vectors, so a positive J favours parallel spins. There are 5 couplings, out to 8.3 Å, which take in those of longer bonds. The fit misses the energies by 0.02 meV per spin, where those energies span 4.7 meV per spin. The spins are Pu 3.0 μB, by the orders' net moments. Spin–orbit coupling is left out, and the functional describes the f moments of Pu badly, so what follows may be far from the truth. One of the orders lies 3.9 meV per spin below the calculated order.", "The chief couplings in meV, each with the first atom's number of such neighbours: Pu–Pu −2.12 (2 at 5.33 Å), −0.01 (4 at 6.44 Å), +0.01 (4 at 6.44 Å), +0.20 (2 at 8.28 Å), +0.19 (2 at 8.32 Å).", "All of one atom's couplings add up to: Pu −3.46 meV.", "Cooled in UppASD, the model ends in a spiral with a period of about 11 Å, 4.2 meV per spin below this order. In that state the Pu–Pu pairs at 5.33 Å that are parallel in this order have a mean cosine of −1.00, and the Pu–Pu pairs at 6.44 Å that are parallel in this order have a mean cosine of 0.00.", "In a classical Monte Carlo (UppASD) the cooled state orders at 9.3 K, against 19 K in mean field. That state isn't the collinear order that was calculated. The Curie–Weiss temperature is −13 K for these classical spins.", "The remaining notes are on the crystal's structure and ground state.", "The crystal's relaxation began in space group Imm2 with 6 atoms in the primitive cell, and didn't keep that symmetry.", "The ground state's moments on plutonium are the spins alone, without the orbital moments that spin–orbit coupling brings. The real moments on plutonium, and their order, may be quite different, or they may vanish.", "The magnetic order is undecided, since an order that lay near or below parallel spins in rougher runs has no final run on this structure."]}, "run_times": {"this_property": ["r²SCAN+rVV10 single point, 14 runs (spin-polarised): from 49 s (12 atoms, 48 k-points) to 11 min (24 atoms, 24 k-points) on 16 vCPUs, summing to 81 min.", "UppASD, classical Heisenberg Monte Carlo temperature scan with the model's ground state (2 spins and 14 couplings per cell, supercells of some thousands of spins): 30 s on 16 vCPUs (AMD EPYC).", "Together these used 22 vCPU-hours."]}}